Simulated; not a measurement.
{"formula": "Cs3Ag2CdCl9", "space_group": "P-3m1", "property": "electric field gradients and quadrupole couplings", "method": {"name": "r²SCAN+rVV10", "program": "dft", "known_error": "In our tests on 74 crystals, 83 quadrupole couplings of various elements lay typically 10% from the measured ones, and within 25% four times in five, though small ones can be far off."}, "notes": ["The gradients are for atoms at rest. Vzz is the tensor's principal value of largest size. A coupling is the size of eQVzz/h, for the isotope's tabulated quadrupole moment Q (Stone, IAEA, INDC(NDS)-0833, 2021). A site's number counts its element's sites in the structure's order."], "caution": "Some of these results are doubtful; see the notes after them.", "values": {"sites": {"Cs1": {"Vzz_1e21_V_per_m2": -0.44, "asymmetry": 0.0, "isotope": "133Cs", "quadrupole_coupling_size_MHz": 0.036, "highest_NQR_line_MHz": 0.008}, "Cs2": {"Vzz_1e21_V_per_m2": 0.24, "asymmetry": 0.0, "isotope": "133Cs", "quadrupole_coupling_size_MHz": 0.02, "highest_NQR_line_MHz": 0.004}, "Ag": {"Vzz_1e21_V_per_m2": -0.24, "asymmetry": 0.0}, "Cd": {"Vzz_1e21_V_per_m2": -0.51, "asymmetry": 0.0}, "Cl1": {"Vzz_1e21_V_per_m2": 23.0, "asymmetry": 0.0, "Vzz_axis": "towards a neighbouring Ag", "isotope": "35Cl", "quadrupole_coupling_size_MHz": 45.4, "highest_NQR_line_MHz": 22.7}, "Cl2": {"Vzz_1e21_V_per_m2": 16.4, "asymmetry": 0.01, "Vzz_axis": "along its bonds to Ag and Cd", "isotope": "35Cl", "quadrupole_coupling_size_MHz": 32.5, "highest_NQR_line_MHz": 16.2}}}, "structure": {"cell": {"a": 7.271, "c": 8.913}, "sites": [["Cs", "1a", 0, 0, 0], ["Cs", "2d", "1/3", "2/3", 0.3349], ["Ag", "2d", "1/3", "2/3", 0.8392], ["Cd", "1b", 0, 0, 0.5], ["Cl", "3e", 0.5, 0, 0], ["Cl", "6i", 0.1675, 0.8325, 0.6692]], "relaxed_in": "r²SCAN+rVV10", "starting_structure": "a calculated one from the Alexandria database"}, "ground_state": {"method": "r²SCAN+rVV10", "program": "dft", "energy_above_hull_meV_per_atom": 19, "magnetic_order": "none"}, "notes_on_the_results": {"notes": ["By Löwdin's projections, Cl1's p orbital along the axis of Vzz holds 1.61 electrons, and the two across it 1.90 each on average; Cl2's p orbital along the axis of Vzz holds 1.72 electrons, and the two across it 1.90 each on average. These counts move charge from anions to cations, so they compare only between sites with like neighbours, and to about 0.03 electron. In our tests such counts followed large changes of a gradient, but not always those of about 10%.", "At Cs1, Cs2, Ag and Cd, a coarser mesh of k-points may change the gradient by up to a quarter, or by 0.04 × 10²¹ V/m² where it is small.", "The remaining notes are on the crystal's structure and ground state.", "The ground state's Fermi level lies about 0.5 eV below a gap of about 2.4 eV, with 2 holes between them for every 15 atoms.", "By the formula's charges, there are holes on its Ag or its anions, which r²SCAN+rVV10 may spread too far. So the real crystal may have moments or a gap, as most other salts with such holes do in our calculations."]}, "run_times": {"this_property": ["r²SCAN+rVV10 single point with electric field gradients, 2 runs (15 atoms): 15 s (288 k-points) and 17 s (525 k-points) on 16 vCPUs (Intel Xeon).", "r²SCAN+rVV10 single point (15 atoms, 288 k-points): 20 s on 16 vCPUs (Intel Xeon).", "Together these used 14 vCPU-minutes."]}}